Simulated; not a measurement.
{"formula": "BeO", "space_group": "P6_3mc", "property": "the electronic and static permittivities, Born charges and optical vibrations at Γ", "method": {"name": "the dielectric response, starting from the crystal as relaxed in HSEsol", "program": "our DFT code", "run_in": "HSEsol", "as_run": ["Our DFT code calculated the response to a field and the vibrations at Γ by perturbation theory in HSEsol, for the relaxed crystal."], "by_quantity": ["birefringence: HSEsol, of the electrons alone, at long wavelengths; in size", "refractive index: HSEsol, of the electrons alone, at long wavelengths"], "in_general": "Perturbation theory gives the electronic permittivity and, except in most magnets, the Born charges. Where it can't take the ground state's functional, another stands in. Harmonic vibrations give the ions' part. Against measurements, r²SCAN's electronic permittivity was typically 5% off (HSE06's 2%), at worst 31% high or 66% low, and the top frequency 3%. Across 120 crystals, r²SCAN's static permittivity was typically 4% off below 20, and 21% above. Our DFT code gives the electrons' response and force constants. A repeat uses VASP. Our own scripts take slopes where runs give only forces or Berry phases, impose symmetry and sum rules, find the modes, and apply Gonze and Lee's formulas."}, "notes": ["Our DFT code calculated the response to a field and the vibrations at Γ by perturbation theory in HSEsol, for the relaxed crystal."], "values": {"electronic_permittivity": 2.95, "static_permittivity": 6.8, "refractive_index": 1.717, "birefringence": 0.016, "lowest_optical_vibration_at_Γ_in_cm⁻¹": 338, "highest_vibration_at_Γ_without_the_longitudinal_shift_in_cm⁻¹": 907, "highest_vibration_at_Γ_with_the_longitudinal_shift_in_cm⁻¹": 1132}, "structure": {"cell": {"a": 2.673, "c": 4.338}, "sites": [["Be", "2b", "1/3", "2/3", 0], ["O", "2b", "1/3", "2/3", 0.3779]], "relaxed_in": "HSEsol", "starting_structure": "a measured one from the Crystallography Open Database"}, "notes_on_the_results": {"notes": ["Electronic permittivity ε∞, with the ions held: 2.93 in the plane of a and b and 2.98 along c, with a mean of 2.95. Well below the gap and above the vibrations, the mean gives a refractive index of 1.717, and the birefringence is 0.016, with the higher index for a field along c.", "Born charges in e, as means over directions: Be +1.82, O −1.82. For a shift and a field along c they are +1.86 and −1.86.", "Static permittivity, with the ions free and the cell held: 6.51 in the plane of a and b and 7.27 along c, with a mean of 6.77. Of the 3.82 that the ions add to the mean, 2.39 comes from the vibration at 759 cm⁻¹ (kinetic energy 64% Be and 36% O) and 1.43 from that at 717 cm⁻¹ (64% Be and 36% O). The polar vibrations' mean frequency, weighted by what each adds and taken over inverse squares, is 742 cm⁻¹.", "Optical vibrations at Γ, without the longitudinal shift, in cm⁻¹: 338 (×2), 717*, 720 (×2), 735, 759* (×2), 907. Those marked * are infrared-active. The lowest one's kinetic energy is 67% O and 33% Be, and the highest one's 95% Be. With the field that a long polar wave brings, the highest frequency in any direction is 1132 cm⁻¹, and that vibration's kinetic energy is 64% Be and 36% O."]}, "run_times": {"this_calculation": ["Our DFT code, HSEsol DFPT Γ-point phonons with their ground state (4 atoms, 486 k-points): 77 s on 16 vCPUs (Intel Xeon).", "Our DFT code, HSEsol single point (4 atoms, 144 k-points): 2 s on 16 vCPUs (Intel Xeon).", "Our DFT code, HSEsol DFPT permittivity and Born charges with their ground state (4 atoms, 144 k-points, 144-point k-mesh for the field's response in a reduced basis, 75-point k-mesh for the exact exchange in that response): 26 s on 16 vCPUs (Intel Xeon).", "Together these used 28 vCPU-minutes."]}}